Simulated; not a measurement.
{"film": "amorphous InGaZnO₄ of low density (5.53 g/cm³)", "defect": "one added H", "method": "Plane-wave PAW DFT in VASP 6.6.1, with the potentials In_d, Ga_d_GW, Zn, O and H, at 450 eV, in a periodic amorphous cell of about 72 metal atoms, made self-consistent at the one k-point (¼, ¼, ¼). Each run begins with a rough one in PBEsol, which in a charged cell gives a BRMIX warning, as it starts from neutral atoms. Every run is a single point at a structure that r²SCAN relaxed in our DFT code, in a cell that a learned potential had quenched. A defect's structure is a minimum from a search about one site. It needn't be the lowest there, nor its charge the stable one. The cell has one defect for about 100 O, and a uniform background cancels any charge. Its O are matched to the perfect film's by the least movement, which also names any vacant site, and a distance from the defect is from the nearest of that site and its H. r²SCAN and LAK are meta-GGAs, and HSE06 is a screened hybrid. A shift is a core electron's binding energy, as XPS sees it, less its element's mean in the perfect cell. An initial-state shift has no hole, and is that of the depth of r²SCAN's 1s level, for the metals too. A shift with the hole comes from the cost in total energy of taking an electron from one atom's O 1s, In 3d, Ga 2p or Zn 2p shell and out of the cell, while the valence electrons relax, without spin, and the atoms and the other core electrons are held. That cost less the 1s level's depth is set against its mean over eight O, or two atoms of that metal, drawn at random from the perfect cell, and the difference is added to the initial-state shift. A defect's cell is aligned with the perfect one on the levels of the half of the atoms that lie furthest from the defect. The atoms described are any hydroxyl's O, the nearest metal to any H on metal and, where electrons are trapped, the nearby metal or pair of metals whose spheres gain most s electrons in r²SCAN. Beside an H, those must also match the metals that hold the electrons in our DFT code. If that leaves no O or no metal, the most changed one is added, which is that within 4 Å whose 1s level the defect moves most, up or down. In, Ga and Zn count as bonded to O within 2.65, 2.35 and 2.5 Å, and to H within 2.45, 2.2 and 2.25, and H to O within 1.3.", "film's_making": "The film is modelled by 8 cubic, periodic and stoichiometric cells of 168 atoms, with no surface and no hydrogen of their own. A learned potential cooled each from a melt, at 10 K/ps from 1,900 to 700 K, in a swollen box that it then released, which left it less dense, with wider voids. r²SCAN relaxed the cells to zero pressure, though a cube keeps a shear stress of about 1 GPa, and aged them: it put a vacancy (neutral, and +2) or a proton at each O, or a hydride beside each metal atom, relaxed, undid that and relaxed again, and kept any form that was over 0.04 eV lower with no O–O or metal–metal bond. A wider search can still find lower ones. A sputtered or ALD film isn't made so, and its structure may differ.", "known_errors": "An initial-state shift can have the wrong sign beside a defect: in our first 450 or so defects, r²SCAN's hole added 0.4 to 1.0 eV at a hydroxyl, and took 0.3 to 1.0 eV from a metal with trapped electrons, 0.2 ± 0.1 from a hydride's metal and 0.1 ± 0.2 from an O beside a vacancy. Beside a charged defect that was alone, with no free carriers, the shifts would be roughly 0.2 eV higher for each positive charge and lower for each negative one, which can be 100% of them, and that isn't added. The few drawn atoms leave the zero of the shifts with a hole unsure by about 0.04 eV, or 8% of a shift of 0.5 eV. In five defects' cells, a cutoff of 600 eV or four k-points moved r²SCAN's shifts by at most 0.01 eV, or 2% of their mean size. Between gases, such shifts were within about 5% of those of PySCF with all electrons, though each metal had only two or three gases. No larger cell was tried, and no second code has repeated a film.", "lab_check": "Against hydroxyls' measured O 1s shifts in eight crystalline hydroxides and oxyhydroxides, r²SCAN's were 14% (0.16 eV) off on average, mostly too small, which passes our bar of 25%. LAK's and HSE06's were 12% off. In amorphous InGaZnO₄, ZnGa₂O₄ and ZnAl₂O₄, seven separations of O 1s from a metal's line, less the same in that metal's own oxide, were 92% (0.23 eV) off in r²SCAN, which misses that bar, though the sources themselves scatter by 0.1 to 0.3 eV. The shifts of metal–metal bonds in GaSe and InSe had the right sign and were 33% too small, but are too few for a test. No shift at a vacancy or a hydride was checked.", "series": "XPS shifts: added H atoms in amorphous InGaZnO₄ of low density (5.53 g/cm³)", "cell": {"name": "cell 7, site 152", "atoms_with_no_defect": "In24 Ga24 Zn24 O96", "side_Å": 13.14, "film's_density_g/cm³": 5.53}, "charge": "−1", "hydrogen_is": "a hydroxyl", "atoms_within_4_Å_of_the_defect_or_described_below,_by_their_numbers_in_this_cell,_xyz_in_Å": "H 168: 0.00 0.00 0.00; O 158: -0.89 0.10 0.39; O 145: 1.96 -0.39 -0.21; Zn 66: -0.68 -0.27 2.27; Zn 55: -2.31 -1.09 -0.28; O 152: -0.79 -2.59 -0.56; In 12: 1.27 -2.26 -1.15; O 144: 1.20 -0.34 2.73; Zn 56: 0.12 2.87 1.50; O 107: 1.20 -1.08 -2.86; In 2: 2.96 1.41 -0.46; O 113: -0.69 1.31 -2.97; In 10: 2.72 -1.27 1.51; O 129: 1.79 2.95 0.38; O 104: -0.71 -2.23 2.68; Ga 42: -0.33 -0.31 -3.58; O 142: 1.68 -3.10 0.81; Zn 50: -0.22 -3.46 1.15; O 98: -3.39 0.09 -1.45; O 119: -3.24 1.14 1.34; Ga 41: -1.98 2.06 2.40; O 86: -1.71 -1.54 -3.23", "about_this_form": ["Its H is bonded as at charge +1, and metals nearby trap the two further electrons. Except in Ga-rich films with no In, such forms nearly always lie over their site's form at +1 in HSE06, even with the Fermi level at the conduction edge."], "atoms": [{"line": "O 1s of atom 158", "is": "a hydroxyl's O", "neighbours_(and_how_many_O_each_metal_has)": "Zn at 1.93 Å (4 O), Zn at 1.98 Å (5 O); H at 0.973 Å", "from_the_defect_Å": 0.97, "in_the_perfect_film": "Ga at 1.84 Å (4 O), Zn at 1.85 Å (4 O), Zn at 1.96 Å (4 O)", "moved_from_there_Å": 1.76, "initial-state_shift_in_r²SCAN_eV": -0.03, "of_which_the_change_from_the_perfect_film_eV": 0.33, "shift_with_the_hole_eV": {"r²SCAN": 0.64, "LAK": 0.74, "HSE06": 0.59}}, {"line": "Ga 2p of atom 41", "is": "a metal with a share of the trapped electrons", "neighbours": "O at 1.89, 1.90 and 1.93 Å; nearest metal Zn at 2.42 Å", "from_the_defect_Å": 3.73, "in_the_perfect_film": "O at 1.83, 1.84, 1.84 and 1.88 Å; nearest metal Zn at 2.63 Å", "moved_from_there_Å": 0.37, "s_electrons_gained_in_r²SCAN": 0.12, "initial-state_shift_in_r²SCAN_eV": -0.16, "of_which_the_change_from_the_perfect_film_eV": -0.01, "shift_with_the_hole_eV": {"r²SCAN": -0.74, "LAK": -0.76, "HSE06": -0.81}}, {"line": "Zn 2p of atom 56", "is": "a metal with a share of the trapped electrons", "neighbours": "O at 2.01, 2.05 and 2.14 Å; nearest metal Ga at 2.42 Å", "from_the_defect_Å": 3.24, "in_the_perfect_film": "O at 1.85, 1.97, 2.02 and 2.06 Å; nearest metal In at 3.09 Å", "moved_from_there_Å": 0.35, "s_electrons_gained_in_r²SCAN": 0.08, "initial-state_shift_in_r²SCAN_eV": 0.72, "of_which_the_change_from_the_perfect_film_eV": 0.65, "shift_with_the_hole_eV": {"r²SCAN": 0.01, "LAK": -0.03, "HSE06": -0.1}}], "other_atoms_within_4_Å": {"columns": "the atom (and its neighbours), its distance from the defect in Å, its initial-state shift in r²SCAN, and the change in that from the perfect film, in eV", "rows": ["O 145 (In3) 2.01 -0.14 -0.03", "Zn 66 (4 O) 2.39 0.01 0.14", "Zn 55 (5 O) 2.57 -0.36 -0.12", "O 152 (InGaZn2) 2.77 0.12 0.20", "In 12 (6 O) 2.84 0.12 0.21", "O 144 (InGaZn2) 3.00 0.00 -0.51", "O 107 (In2GaZn) 3.28 0.34 0.16", "In 2 (5 O) 3.31 -0.03 0.03", "O 113 (Ga2) 3.32 -0.66 0.08", "In 10 (5 O) 3.36 -0.12 -0.03", "O 129 (In3Zn) 3.47 -0.05 -0.14", "O 104 (InGaZn2, was InZn3) 3.56 0.21 0.18", "Ga 42 (4 O) 3.61 -0.16 0.06", "O 142 (In2Zn2) 3.62 0.23 0.01", "Zn 50 (4 O) 3.65 0.17 -0.01", "O 98 (InGaZn) 3.68 -0.30 -0.09", "O 119 (In2Ga) 3.69 -0.47 -0.16", "O 86 (Ga3) 3.96 0.35 0.15"]}, "initial-state_shifts_in_r²SCAN_of_the_cell's_95_O_other_than_a_hydroxyl's": {"mean_change_from_the_perfect_film_of_the_11_within_4_Å_eV": -0.01, "greatest_eV": {"here": 0.62, "at_the_same_sites_in_the_perfect_film": 0.65}, "number_over_+0.8_eV": {"here": 0, "at_the_same_sites_in_the_perfect_film": 0}}, "rough_addition_to_the_shifts_beside_the_defect_if_it_were_alone,_with_no_background_or_free_carriers,_as_a_point_charge_in_the_film's_calculated_static_permittivity_eV": -0.23, "mean_seconds_for_one_hole_on_16_vCPUs,_with_the_last_two_starting_from_r²SCAN's_orbitals": {"the start in PBEsol": 274, "r²SCAN": 444, "LAK": 537, "HSE06": 2751}, "run_times": ["r²SCAN ground state, with core levels and field gradients, in VASP, 2 runs (168 to 169 atoms): 681 to 887 s each on 16 vCPUs (AMD EPYC, Intel Xeon).", "single points with a core hole in r²SCAN, then LAK, then HSE06, in VASP, 3 runs (169 atoms): 3,123 to 4,501 s each on 16 vCPUs (AMD EPYC, Intel Xeon).", "LAK ground state, with core levels and field gradients, in VASP (169 atoms): 736 s on 16 vCPUs (Intel Xeon).", "HSE06 ground state, with core levels and field gradients, in VASP (169 atoms): 4,094 s on 16 vCPUs (AMD EPYC)."]}